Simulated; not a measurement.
{"formula": "Nb2MoMn", "space_group": "Pmma", "property": "altermagnetism and spin splitting", "method": {"name": "r²SCAN", "program": "dft", "known_error": "Its classing of a given order agreed with a second analysis for all 137 antiferromagnets in our tests, so it is as sure as the calculated order and structure."}, "notes": ["The remaining notes are on the crystal's structure and ground state.", "r²SCAN can give a metal moments that are too large, or that the real one lacks, and can choose the wrong order."], "values": {"is_altermagnet": false, "largest_spin_moment_within_a_sphere_μB": 2.57}, "structure": {"cell": {"a": 4.44, "b": 3.215, "c": 8.994}, "sites": [["Nb", "2e", 0.25, 0, 0.1233], ["Nb", "2e", 0.25, 0, 0.6249], ["Mo", "2f", 0.25, 0.5, 0.3688], ["Mn", "2f", 0.25, 0.5, 0.8829]], "relaxed_in": "r²SCAN", "starting_structure": "a calculated one from the Alexandria database"}, "ground_state": {"method": "r²SCAN", "program": "dft", "energy_above_hull_meV_per_atom": 67, "magnetic_order": "antiferromagnetic"}, "notes_on_the_results": {"notes": ["In the calculated order, spins are parallel out to 7.12 Å, and opposed in all of the Mn–Mn pairs at 7.24 Å and in none at 7.69 Å. The real crystal's pattern can be another.", "It isn't an altermagnet, since a translation takes one spin's atoms to the other's, which makes the two spins' bands the same at every k-point. None of the orders that were searched is one."]}}